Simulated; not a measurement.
{"film": "amorphous In–Ga–Zn oxide (In:Ga:Zn = 10:1:1)", "defect": "one H in an oxygen vacancy", "method": "Plane-wave PAW DFT in VASP 6.6.1, with the potentials In_d, Ga_d_GW, Zn, O and H, at 450 eV, in a periodic amorphous cell of about 72 metal atoms, made self-consistent at the one k-point (¼, ¼, ¼). Each run begins with a rough one in PBEsol, which in a charged cell gives a BRMIX warning, as it starts from neutral atoms. Every run is a single point at a structure that r²SCAN relaxed in our DFT code, in a cell that a learned potential had quenched. A defect's structure is a minimum from a search about one site. It needn't be the lowest there, nor its charge the stable one. The cell has one defect for about 100 O, and a uniform background cancels any charge. Its O are matched to the perfect film's by the least movement, which also names any vacant site, and a distance from the defect is from the nearest of that site and its H. r²SCAN and LAK are meta-GGAs, and HSE06 is a screened hybrid. A shift is a core electron's binding energy, as XPS sees it, less its element's mean in the perfect cell. An initial-state shift has no hole, and is that of the depth of r²SCAN's 1s level, for the metals too. A shift with the hole comes from the cost in total energy of taking an electron from one atom's O 1s, In 3d, Ga 2p or Zn 2p shell and out of the cell, while the valence electrons relax, without spin, and the atoms and the other core electrons are held. That cost less the 1s level's depth is set against its mean over eight O, or two atoms of that metal, drawn at random from the perfect cell, and the difference is added to the initial-state shift. A defect's cell is aligned with the perfect one on the levels of the half of the atoms that lie furthest from the defect. The atoms described are any hydroxyl's O, the nearest metal to any H on metal and, where electrons are trapped, the nearby metal or pair of metals whose spheres gain most s electrons in r²SCAN. Beside an H, those must also match the metals that hold the electrons in our DFT code. If that leaves no O or no metal, the most changed one is added, which is that within 4 Å whose 1s level the defect moves most, up or down. In, Ga and Zn count as bonded to O within 2.65, 2.35 and 2.5 Å, and to H within 2.45, 2.2 and 2.25, and H to O within 1.3.", "film's_making": "The film is modelled by 7 cubic, periodic and stoichiometric cells of 177 atoms, with no surface and no hydrogen of their own. A learned potential cooled each from a melt, at 30 K/ps from 1,900 to 700 K, at no pressure. Most compositions were cooled more slowly, but those like this one then tend to crystallise. 1 more of this film's cells was dropped for beginning to crystallise. r²SCAN relaxed the cells to zero pressure, though a cube keeps a shear stress of about 1 GPa, and aged them: it put a vacancy (neutral, and +2) or a proton at each O, or a hydride beside each metal atom, relaxed, undid that and relaxed again, and kept any form that was over 0.04 eV lower with no O–O or metal–metal bond. A wider search can still find lower ones. A sputtered or ALD film isn't made so, and its structure may differ.", "known_errors": "An initial-state shift can have the wrong sign beside a defect: in our first 450 or so defects, r²SCAN's hole added 0.4 to 1.0 eV at a hydroxyl, and took 0.3 to 1.0 eV from a metal with trapped electrons, 0.2 ± 0.1 from a hydride's metal and 0.1 ± 0.2 from an O beside a vacancy. Beside a charged defect that was alone, with no free carriers, the shifts would be roughly 0.2 eV higher for each positive charge and lower for each negative one, which can be 100% of them, and that isn't added. The few drawn atoms leave the zero of the shifts with a hole unsure by about 0.04 eV, or 8% of a shift of 0.5 eV. In five defects' cells, a cutoff of 600 eV or four k-points moved r²SCAN's shifts by at most 0.01 eV, or 2% of their mean size. Between gases, such shifts were within about 5% of those of PySCF with all electrons, though each metal had only two or three gases. No larger cell was tried, and no second code has repeated a film.", "lab_check": "Against hydroxyls' measured O 1s shifts in eight crystalline hydroxides and oxyhydroxides, r²SCAN's were 14% (0.16 eV) off on average, mostly too small, which passes our bar of 25%. LAK's and HSE06's were 12% off. In amorphous InGaZnO₄, ZnGa₂O₄ and ZnAl₂O₄, seven separations of O 1s from a metal's line, less the same in that metal's own oxide, were 92% (0.23 eV) off in r²SCAN, which misses that bar, though the sources themselves scatter by 0.1 to 0.3 eV. The shifts of metal–metal bonds in GaSe and InSe had the right sign and were 33% too small, but are too few for a test. No shift at a vacancy or a hydride was checked.", "series": "XPS shifts: single H atoms in oxygen vacancies in amorphous In–Ga–Zn oxide (In:Ga:Zn = 10:1:1)", "cell": {"name": "cell 1, site 141", "atoms_with_no_defect": "In60 Ga6 Zn6 O105", "side_Å": 13.34, "film's_density_g/cm³": 6.57}, "charge": "−1", "hydrogen_is": "H on metal", "metals_about_the_vacant_site_in_the_perfect_film": "In4", "atoms_within_4_Å_of_the_defect_or_described_below,_by_their_numbers_in_this_cell,_xyz_in_Å": "the vacant site: -0.49 -0.42 -0.18; H 176: 0.00 0.00 0.00; In 39: 0.99 0.93 -1.19; O 100: -1.99 -1.36 0.27; In 24: 0.38 -1.38 1.59; In 30: -2.12 0.64 0.88; In 12: -0.91 -2.31 -1.34; O 73: 0.86 -2.64 -0.14; O 97: 2.38 -0.81 1.24; O 140: -0.72 1.78 -2.10; O 119: -1.12 -0.19 2.65; O 80: -1.21 2.54 0.66; O 126: 1.96 2.21 0.13; O 144: 2.37 -0.44 -1.87; O 166: -3.24 0.83 -0.98; O 101: -2.44 -1.32 -2.61; O 141: 1.31 1.66 2.76; In 20: 2.94 -1.89 -0.57; In 33: -3.86 -1.31 -0.89; O 132: -0.78 -3.11 2.19; In 21: 0.69 3.23 1.47; In 38: -2.41 0.82 -3.03; O 134: 0.22 -2.89 -2.95; In 46: 3.21 1.23 1.71; O 116: -2.31 -3.76 -0.94; In 0: -5.24 -0.80 1.62", "about_this_form": ["A wider search in r²SCAN has since found a lower form at this site and charge.", "In r²SCAN this form's highest filled level lies over the conduction edge or within 0.3 eV of it, so in a larger cell the band may take its electrons.", "Its H is bonded as at charge +1, and metals nearby trap the two further electrons. Except in Ga-rich films with no In, such forms nearly always lie over their site's form at +1 in HSE06, even with the Fermi level at the conduction edge."], "atoms": [{"line": "O 1s of atom 116", "is": "the most changed O within 4 Å", "neighbours_(and_how_many_O_each_metal_has)": "Zn at 1.94 Å (4 O), In at 2.05 Å (5 O), In at 2.12 Å (6 O)", "from_the_defect_Å": 3.88, "in_the_perfect_film": "In at 2.09 Å (5 O), Zn at 2.15 Å (4 O), In at 2.15 Å (6 O), In at 2.21 Å (5 O)", "moved_from_there_Å": 0.43, "initial-state_shift_in_r²SCAN_eV": -0.74, "of_which_the_change_from_the_perfect_film_eV": -0.84, "shift_with_the_hole_eV": {"r²SCAN": -0.74, "LAK": -0.8, "HSE06": -0.8}}, {"line": "In 3d of atom 39", "is": "the nearest metal to an H on metal", "neighbours": "O at 2.06, 2.08, 2.12 and 2.25 Å; H at 1.81 Å; nearest metal In at 3.14 Å", "from_the_defect_Å": 1.81, "in_the_perfect_film": "O at 2.07, 2.07, 2.10, 2.15 and 2.28 Å; nearest metal In at 3.15 Å", "moved_from_there_Å": 0.09, "initial-state_shift_in_r²SCAN_eV": 0.13, "of_which_the_change_from_the_perfect_film_eV": 0.04, "shift_with_the_hole_eV": {"r²SCAN": 0.03, "LAK": 0.03, "HSE06": 0.0}}, {"line": "In 3d of atom 0", "is": "a metal with a share of the trapped electrons", "neighbours": "O at 2.13, 2.14, 2.35 and 2.55 Å; nearest metal In at 2.91 Å", "from_the_defect_Å": 5.1, "in_the_perfect_film": "O at 2.06, 2.11, 2.12, 2.20 and 2.29 Å; nearest metal Zn at 3.10 Å", "moved_from_there_Å": 0.19, "s_electrons_gained_in_r²SCAN": 0.2, "initial-state_shift_in_r²SCAN_eV": 0.24, "of_which_the_change_from_the_perfect_film_eV": -0.03, "shift_with_the_hole_eV": {"r²SCAN": -0.44, "LAK": -0.46, "HSE06": -0.55}}], "other_atoms_within_4_Å": {"columns": "the atom (and its neighbours), its distance from the defect in Å, its initial-state shift in r²SCAN, and the change in that from the perfect film, in eV", "rows": ["O 100 (In3, was In4) 1.83 -0.26 -0.53", "In 24 (5 O and 1 H, was 6 O) 2.14 0.19 0.25", "In 30 (5 O and 1 H, was 6 O) 2.21 0.14 0.28", "In 12 (5 O) 2.26 -0.21 -0.17", "O 73 (In4) 2.60 -0.04 0.11", "O 97 (In4) 2.80 -0.40 -0.07", "O 140 (In4) 2.85 0.25 -0.03", "O 119 (In4) 2.88 0.23 0.24", "O 80 (In4) 2.89 0.46 0.06", "O 126 (In4) 2.96 -0.19 -0.15", "O 144 (In3) 3.06 -0.24 -0.09", "O 166 (In4) 3.13 0.07 -0.12", "O 101 (In4) 3.24 0.12 -0.14", "O 141 (In3) 3.48 -0.44 0.00", "In 20 (6 O) 3.54 -0.50 0.04", "In 33 (5 O) 3.56 0.20 -0.11", "O 132 (In4) 3.59 0.09 0.05", "In 21 (6 O) 3.61 -0.32 -0.05", "In 38 (6 O) 3.66 0.19 0.07", "O 134 (In3) 3.78 -0.17 -0.05", "In 46 (6 O) 3.84 -0.04 -0.06"]}, "initial-state_shifts_in_r²SCAN_of_the_cell's_104_O": {"mean_change_from_the_perfect_film_of_the_14_within_4_Å_eV": -0.11, "greatest_eV": {"here": 0.82, "at_the_same_sites_in_the_perfect_film": 0.81}, "number_over_+0.8_eV": {"here": 1, "at_the_same_sites_in_the_perfect_film": 1}}, "rough_addition_to_the_shifts_beside_the_defect_if_it_were_alone,_with_no_background_or_free_carriers,_as_a_point_charge_in_the_film's_calculated_static_permittivity_eV": -0.17, "mean_seconds_for_one_hole_on_16_vCPUs,_with_the_last_two_starting_from_r²SCAN's_orbitals": {"the start in PBEsol": 277, "r²SCAN": 423, "LAK": 600, "HSE06": 2962}, "run_times": ["r²SCAN ground state, with core levels and field gradients, in VASP, 2 runs (177 atoms): 693 to 1,057 s each on 16 vCPUs (AMD EPYC, Intel Xeon).", "single points with a core hole in r²SCAN, then LAK, then HSE06, in VASP, 3 runs (177 atoms): 4,024 to 4,702 s each on 16 vCPUs (AMD EPYC, Intel Xeon).", "LAK ground state, with core levels and field gradients, in VASP (177 atoms): 868 s on 16 vCPUs (Intel Xeon).", "HSE06 ground state, with core levels and field gradients, in VASP (177 atoms): 3,240 s on 16 vCPUs (Intel Xeon)."]}